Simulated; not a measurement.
{"material": "amorphous SiO₂/largely crystalline HfO₂ with an oxide layer of 75% La and 25% Lu", "family": "dipole layers between amorphous silica and largely crystalline hafnia", "design": {"dopant": "Lu", "codopant": "La", "share": 75}, "added_cations_1e14_per_cm2": {"La": 5.44, "Lu": 1.81}, "method": "Learned potentials made this structure. NEP89 quenched the two films, and PET-MAD relaxed them, and then, with every mass set to 25 u, melted the middle of the stack at 5000 K, held it at 3200 K for 4.5 ps, cooled it to 1400 K in 9 ps and then to 100 K, and relaxed it. r²SCAN at 500 eV (PAW, Γ point, dipole correction) then relaxed it for up to 12 steps, towards 0.12 eV/Å. Atoms tagged 0 stayed where the potentials put them, and those tagged 2 moved as one body. The undoped stacks' and crystalline oxides' values were calculated beforehand in the DFT code, with the same PAW files. A threshold shift is the vacuum step of a blank, which is the same stack with a layer of HfO₂, less this stack's.", "check_against_measurements": "This method missed its check: for six elements, differences between mean shifts were 0.32 V off, where 0.25 was allowed and predicting no change gives 0.44. That supports a large change's direction, and not its size. The other quantities are unchecked. No measured shift was compared for Lu.", "limits": "There is no silicon channel, gate metal or fixed charge, and the layer was put at the interface by hand. The potentials have no explicit long-range electrostatics. PET-MAD's energies favour large dipoles more than r²SCAN's do, so it probably exaggerates differences between layers. The slab's free faces can set its gap. The melt's height is fixed by an assumed volume for each oxide, which the added thickness mostly repeats.", "note": "This is one small glass. Its step scatters from glass to glass by 0.6 to 1.2 V, depending on the layer, so only the mean of many is a prediction. A state's shares are as the DFT code divides it among the atoms, and another division would give other shares.", "zero_of_the_shifts": "The blank only adds HfO₂ to HfO₂, which should shift nothing, yet its vacuum step lies 0.26 ± 0.05 V from that of the stack with no layer, for an unknown cause. So the zero of these shifts is unsure by about that much, and those from the blank were mostly more negative than the measured ones.", "threshold_shift_of_all_cells_V": {"mean": -0.518, "standard_error": 0.065, "cells": 128, "mean_from_the_stack_with_no_layer": -0.254}, "r2SCAN": {"vacuum_step_hafnia_less_silica_eV": -0.664, "slab_gap_eV": 4.231, "highest_filled_state_shares": {"O": 0.93, "Si": 0.0, "Hf": 0.02, "La": 0.02, "Lu": 0.02}, "lowest_empty_state_shares": {"O": 0.55, "Si": 0.14, "Hf": 0.01, "La": 0.28, "Lu": 0.01}, "threshold_shift_V": -0.22, "largest_force_left_eV_per_angstrom": 0.567, "dopants": {"La": {"effective_coordination_number": 5.19, "oxygen_bond_angstrom": 2.423, "share_of_its_oxygens_on_Si": 0.62, "share_of_its_oxygens_on_Hf": 0.38}, "Lu": {"effective_coordination_number": 5.94, "oxygen_bond_angstrom": 2.265, "share_of_its_oxygens_on_Si": 0.45, "share_of_its_oxygens_on_Hf": 0.45}}, "Si_O_Si_bridges": 40, "oxygens_on_one_Si": 16, "O_O_bonds": 0}, "structure_from_the_learned_potentials": {"cell_angstrom": [10.5, 10.5, 29.0], "elements": "O Si O O O O Si O O O Si O O Si O O Si Si Si O O Si O O O Si Si O Si O O O Si O O Si Si O O Si O Si O Si O O O O Si Si O O Si O O Si O O Si O O O O O O O Si O O O Si O O O Hf O O O O O Hf O O Hf O O Hf O O O Hf O O O Hf O O O Hf O Hf O O O O O O O O O O O Hf O O Hf Hf Hf O O Hf O O Hf Hf Hf Hf Hf Hf Hf O O O Hf Hf Hf O O O O O O Hf O La O O La O Lu La O O O O O O Lu La O O La La O", "tags": "01001000101100110111010010110011010010011000100000010010000101110110111111221222111211221221211221211122211212222211212222212122211111112111121211111111111111111111", "positions_angstrom": [[7.891, 5.193, 6.309], [9.334, 1.796, 10.718], [6.822, 0.282, 8.039], [1.609, 0.13, 7.99], [2.192, 1.058, 10.095], [0.536, 1.276, 5.868], [8.693, 3.921, 6.973], [8.406, 7.182, 8.01], [1.415, 6.076, 18.065], [0.491, 7.145, 7.903], [8.791, 4.765, 10.069], [7.908, 1.899, 9.801], [2.058, 3.404, 5.359], [9.74, 7.282, 8.949], [9.798, 6.083, 10.045], [7.007, 8.966, 10.014], [4.563, 2.6, 8.248], [3.599, 0.988, 13.623], [4.611, 3.378, 15.473], [7.405, 5.222, 10.708], [5.439, 8.671, 7.742], [8.026, 8.611, 13.791], [3.94, 5.146, 5.22], [1.858, 6.798, 5.63], [3.953, 9.904, 13.716], [4.308, 0.776, 5.919], [8.641, 5.996, 15.283], [8.927, 7.579, 14.722], [6.03, 9.64, 8.893], [7.02, 7.79, 5.836], [4.438, 4.712, 14.512], [3.896, 1.217, 12.016], [7.302, 1.797, 8.305], [9.648, 8.656, 9.802], [4.41, 7.724, 5.475], [0.564, 7.515, 6.306], [8.472, 9.212, 10.782], [9.622, 7.086, 5.678], [4.414, 2.258, 5.17], [3.785, 1.095, 10.421], [8.844, 0.178, 11.236], [1.221, 1.483, 8.792], [6.127, 2.892, 8.346], [3.434, 6.524, 5.956], [9.956, 5.786, 16.26], [3.928, 3.719, 7.293], [5.436, 10.142, 5.562], [4.317, 1.161, 7.511], [8.194, 6.815, 6.43], [3.628, 3.622, 5.704], [8.135, 2.38, 7.021], [4.526, 2.014, 14.52], [0.884, 2.815, 6.288], [3.536, 6.479, 7.566], [10.275, 1.554, 9.392], [1.424, 10.497, 6.368], [8.848, 4.271, 8.534], [2.868, 0.084, 5.631], [5.616, 8.594, 6.126], [9.429, 3.568, 10.97], [0.703, 9.109, 6.049], [10.159, 2.094, 14.982], [5.005, 6.683, 9.87], [4.781, 10.36, 9.837], [10.112, 3.799, 6.2], [4.125, 2.543, 9.78], [3.727, 7.052, 9.058], [1.507, 2.741, 7.805], [2.052, 1.261, 14.039], [8.319, 8.28, 12.136], [3.284, 5.842, 14.124], [2.61, 7.838, 9.817], [1.873, 5.188, 13.714], [10.073, 0.846, 20.103], [10.097, 0.558, 22.3], [8.35, 9.942, 22.013], [8.341, 0.881, 18.149], [6.598, 9.62, 23.825], [8.348, 7.218, 21.821], [8.345, 1.968, 21.814], [10.08, 4.872, 18.303], [4.863, 8.629, 18.01], [8.303, 5.967, 18.39], [4.847, 8.472, 23.402], [10.204, 6.022, 20.086], [4.823, 0.726, 18.318], [1.346, 8.474, 23.406], [1.346, 4.695, 22.016], [1.388, 0.83, 18.297], [4.846, 9.942, 22.011], [8.346, 3.219, 23.4], [8.504, 3.505, 17.733], [8.347, 4.693, 22.014], [3.091, 5.966, 20.074], [8.297, 7.445, 19.738], [3.098, 1.927, 23.769], [3.101, 7.178, 23.778], [3.204, 3.287, 19.573], [6.597, 5.807, 22.305], [3.062, 0.813, 20.194], [6.592, 9.979, 18.436], [10.46, 10.237, 16.318], [4.844, 4.694, 22.014], [6.594, 7.179, 23.773], [6.596, 1.927, 23.768], [3.139, 8.488, 19.885], [6.494, 8.125, 13.86], [4.843, 7.219, 21.818], [6.534, 6.062, 20.196], [4.844, 1.968, 21.814], [10.093, 1.926, 23.772], [1.346, 9.943, 22.013], [3.096, 0.558, 22.299], [1.343, 7.221, 21.823], [10.118, 8.556, 19.965], [8.294, 2.293, 19.603], [8.348, 8.471, 23.404], [4.882, 7.215, 19.652], [3.095, 9.62, 23.826], [1.343, 1.97, 21.816], [4.845, 3.219, 23.4], [10.098, 9.618, 23.829], [10.094, 7.176, 23.782], [1.364, 7.397, 19.708], [10.096, 5.809, 22.308], [1.27, 2.247, 19.706], [1.345, 3.221, 23.402], [6.598, 0.556, 22.298], [3.095, 5.809, 22.306], [2.96, 4.732, 18.213], [2.93, 10.136, 16.437], [6.426, 3.29, 19.267], [10.003, 3.384, 19.854], [6.765, 4.792, 17.72], [3.125, 9.975, 18.476], [4.858, 2.064, 19.763], [6.596, 4.367, 23.827], [6.531, 8.542, 19.903], [3.933, 6.703, 12.856], [1.173, 3.495, 17.978], [8.376, 8.842, 18.18], [10.096, 4.366, 23.83], [10.081, 9.988, 18.466], [3.095, 4.367, 23.829], [7.959, 1.514, 15.92], [4.847, 5.636, 18.066], [3.398, 3.434, 16.565], [6.207, 6.596, 11.884], [7.215, 5.871, 16.038], [1.492, 1.378, 16.215], [0.028, 3.824, 13.331], [10.305, 1.769, 12.111], [8.708, 5.03, 13.986], [6.563, 10.232, 16.405], [3.07, 6.982, 15.298], [0.988, 8.926, 13.51], [6.653, 0.845, 20.155], [10.43, 0.332, 13.629], [0.896, 7.964, 15.833], [1.29, 8.74, 18.111], [8.434, 10.136, 14.102], [2.659, 8.545, 12.154], [4.882, 8.78, 15.588], [6.057, 3.342, 16.237]]}, "structure_after_r2SCAN": {"cell_angstrom": [10.5, 10.5, 29.0], "elements": "O Si O O O O Si O O O Si O O Si O O Si Si Si O O Si O O O Si Si O Si O O O Si O O Si Si O O Si O Si O Si O O O O Si Si O O Si O O Si O O Si O O O O O O O Si O O O Si O O O Hf O O O O O Hf O O Hf O O Hf O O O Hf O O O Hf O O O Hf O Hf O O O O O O O O O O O Hf O O Hf Hf Hf O O Hf O O Hf Hf Hf Hf Hf Hf Hf O O O Hf Hf Hf O O O O O O Hf O La O O La O Lu La O O O O O O Lu La O O La La O", "tags": "01001000101100110111010010110011010010011000100000010010000101110110111111221222111211221221211221211122211212222211212222212122211111112111121211111111111111111111", "positions_angstrom": [[7.891, 5.193, 6.309], [9.303, 1.811, 10.674], [6.822, 0.282, 8.039], [1.609, 0.13, 7.99], [2.172, 1.09, 10.078], [0.536, 1.276, 5.868], [8.693, 3.921, 6.973], [8.406, 7.182, 8.01], [0.85, 5.514, 17.621], [0.491, 7.145, 7.903], [8.756, 4.819, 10.034], [7.868, 1.836, 9.822], [2.058, 3.404, 5.359], [9.74, 7.282, 8.949], [9.841, 6.076, 10.037], [7.022, 8.977, 9.957], [4.563, 2.6, 8.248], [3.293, 0.617, 13.417], [4.185, 2.909, 15.223], [7.325, 5.331, 10.463], [5.439, 8.671, 7.742], [7.739, 8.316, 13.556], [3.94, 5.146, 5.22], [1.858, 6.798, 5.63], [3.558, 9.52, 13.324], [4.308, 0.776, 5.919], [7.977, 5.675, 14.988], [8.504, 7.248, 14.584], [6.03, 9.64, 8.893], [7.02, 7.79, 5.836], [3.928, 4.177, 14.187], [3.858, 1.137, 11.971], [7.302, 1.797, 8.305], [9.661, 8.652, 9.785], [4.41, 7.724, 5.475], [0.564, 7.515, 6.306], [8.438, 9.131, 10.761], [9.622, 7.086, 5.678], [4.414, 2.258, 5.17], [3.767, 1.046, 10.384], [8.903, 0.086, 11.274], [1.221, 1.483, 8.792], [6.127, 2.892, 8.346], [3.434, 6.524, 5.956], [9.328, 5.017, 15.677], [3.928, 3.719, 7.293], [5.436, 10.142, 5.562], [4.317, 1.161, 7.511], [8.194, 6.815, 6.43], [3.628, 3.622, 5.704], [8.135, 2.38, 7.021], [4.271, 1.47, 14.428], [0.884, 2.815, 6.288], [3.536, 6.479, 7.566], [10.252, 1.586, 9.356], [1.424, 10.497, 6.368], [8.848, 4.271, 8.534], [2.868, 0.084, 5.631], [5.616, 8.594, 6.126], [9.274, 3.594, 10.968], [0.703, 9.109, 6.049], [9.715, 1.763, 14.77], [4.707, 6.525, 10.072], [4.774, 10.349, 9.787], [10.112, 3.799, 6.2], [4.136, 2.517, 9.784], [3.677, 7.061, 9.041], [1.507, 2.741, 7.805], [1.753, 0.931, 13.814], [8.334, 8.107, 12.022], [2.867, 5.455, 14.014], [2.569, 8.035, 9.563], [1.37, 5.078, 13.518], [9.586, 0.295, 19.654], [9.604, -0.044, 21.833], [7.856, 9.34, 21.546], [7.844, 0.377, 17.73], [6.104, 9.018, 23.358], [7.855, 6.616, 21.354], [7.852, 1.367, 21.347], [9.577, 4.292, 17.868], [4.401, 8.112, 17.596], [7.94, 5.532, 17.908], [4.353, 7.871, 22.935], [9.713, 5.45, 19.669], [4.319, 0.215, 17.837], [0.853, 7.872, 22.939], [0.852, 4.094, 21.549], [0.95, 0.285, 17.899], [4.353, 9.341, 21.544], [7.853, 2.618, 22.933], [7.941, 3.024, 17.411], [7.854, 4.092, 21.547], [2.557, 5.394, 19.634], [7.848, 6.944, 19.294], [2.605, 1.325, 23.302], [2.608, 6.577, 23.311], [2.68, 2.732, 19.122], [6.104, 5.205, 21.838], [2.6, 0.232, 19.752], [6.1, 9.435, 18.018], [10.014, 9.823, 15.949], [4.351, 4.093, 21.547], [6.1, 6.577, 23.306], [6.102, 1.326, 23.3], [2.643, 7.906, 19.423], [6.218, 7.795, 13.464], [4.35, 6.618, 21.351], [6.065, 5.437, 19.604], [4.351, 1.367, 21.347], [9.6, 1.324, 23.306], [0.853, 9.342, 21.546], [2.603, -0.044, 21.832], [0.85, 6.62, 21.356], [9.631, 8.016, 19.538], [7.783, 1.76, 19.189], [7.855, 7.87, 22.937], [4.37, 6.687, 19.185], [2.602, 9.018, 23.359], [0.85, 1.369, 21.349], [4.352, 2.618, 22.932], [9.605, 9.017, 23.362], [9.601, 6.575, 23.315], [0.844, 6.832, 19.261], [9.603, 5.208, 21.84], [0.787, 1.698, 19.28], [0.852, 2.62, 22.935], [6.105, -0.045, 21.831], [2.602, 5.208, 21.839], [2.434, 4.231, 17.799], [2.426, 9.498, 16.008], [5.914, 2.753, 18.921], [9.533, 2.829, 19.418], [6.264, 4.402, 17.526], [2.648, 9.412, 18.021], [4.342, 1.515, 19.307], [6.102, 3.766, 23.36], [6.043, 7.961, 19.48], [3.615, 6.395, 12.882], [0.66, 2.9, 17.474], [7.89, 8.349, 17.764], [9.603, 3.765, 23.363], [9.594, 9.485, 18.018], [2.601, 3.766, 23.362], [7.411, 1.082, 15.556], [4.283, 5.139, 17.667], [2.894, 2.898, 16.208], [5.923, 5.818, 12.091], [6.576, 5.634, 15.798], [1.029, 1.079, 15.907], [-0.502, 3.756, 13.412], [10.229, 1.82, 12.052], [7.802, 4.879, 13.576], [6.087, 9.709, 16.008], [2.72, 6.449, 15.295], [0.612, 8.68, 13.208], [6.14, 0.276, 19.702], [10.044, 0.088, 13.296], [0.54, 7.677, 15.403], [0.783, 8.213, 17.712], [8.036, 9.863, 13.902], [2.311, 8.087, 11.895], [4.464, 8.238, 15.168], [5.599, 3.004, 16.004]]}, "run_times": ["melt and quench of 2 cells with the learned potential PET-MAD, 64 runs (164 atoms): 2,238 to 6,788 s each on 4 vCPUs (AMD EPYC, Intel Xeon).", "r²SCAN relaxation, 128 runs (164 atoms): 142 to 1,430 s each on 16 vCPUs (AMD EPYC, Intel Xeon).", "HSE06 single point, 4 runs (164 atoms): 454 to 847 s each on 16 vCPUs (AMD EPYC, Intel Xeon)."]}